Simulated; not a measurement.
{"formula": "C16H17NO3S2", "space_group": "P-1", "property": "refractive index and optical absorption", "method": {"name": "r²SCAN+rVV10 by independent particles, moved to HSE06's gap, without excitons, local fields, phonons or spin–orbit coupling", "program": "dft", "known_error": "In our tests on three crystals of molecules or rare-gas atoms the refractive index was 6 to 9% too high, partly because their relaxed cells are denser than the measured ones."}, "notes": ["Local fields, which are strong in a molecule or a molecular ion, would lower the index most along its bonds, and can halve the birefringence, though they hardly changed a carbonate's.", "The onsets rest on HSE06's gap, which is too narrow in such crystals, and leave out excitons, which lower a real edge and so take back much of that error, or reverse it. In our two tests, that gap lay 0.3 and 0.4 eV above the measured edge of absorption.", "The remaining notes are on the crystal's structure and ground state.", "In a crystal of molecules, the gap in r²SCAN+rVV10 was typically 35 to 45% narrower than by G₀W₀ in our tests."], "values": {"refractive_index_at_long_wavelengths": 1.85, "electronic_permittivity": 3.41, "refractive_index_at_589_nm": 1.92, "refractive_index_at_589_nm_by_polarisation": {"at 55° from b": 1.72, "at 26° from c": 1.87, "at 25° from a": 2.16}, "birefringence_at_long_wavelengths": 0.348, "birefringence_at_589_nm": 0.439, "abbe_number": 12, "onset_of_direct_absorption_at_1_per_μm_eV": 3.14, "onset_above_band_gap_eV": 0.02, "onset_of_direct_absorption_at_10_per_μm_eV": 3.29, "direct_absorption_at_589_nm_per_μm": 0, "efficiency_of_an_ideal_solar_cell_0.5_μm_thick_by_direct_absorption_percent": 3.1}, "structure": {"cell": {"a": 6.629, "b": 7.862, "c": 15.033, "alpha": 74.96, "beta": 88.9, "gamma": 78.01}, "sites": [["C", "2i", 0.0208, 0.3017, 0.399], ["C", "2i", 0.035, 0.9581, 0.6462], ["C", "2i", 0.0535, 0.329, 0.8432], ["C", "2i", 0.0656, 0.2728, 0.948], ["C", "2i", 0.0829, 0.173, 0.3494], ["C", "2i", 0.1529, 0.6979, 0.5478], ["C", "2i", 0.2073, 0.9586, 0.5926], ["C", "2i", 0.2179, 0.4425, 0.8183], ["C", "2i", 0.2666, 0.1814, 0.2974], ["C", "2i", 0.2611, 0.2261, 0.6238], ["C", "2i", 0.2664, 0.8278, 0.5437], ["C", "2i", 0.2977, 0.4517, 0.3436], ["C", "2i", 0.342, 0.0468, 0.2438], ["C", "2i", 0.368, 0.316, 0.2956], ["C", "2i", 0.3724, 0.1932, 0.0542], ["C", "2i", 0.392, 0.3436, 0.8894], ["H", "2i", -0.0135, 0.0605, 0.6827], ["H", "2i", 0.0362, 0.6293, 0.0221], ["H", "2i", 0.0263, 0.1417, 0.9763], ["H", "2i", 0.0928, 0.2083, 0.8178], ["H", "2i", 0.1014, 0.5989, 0.1828], ["H", "2i", 0.1069, 0.3008, 0.5978], ["H", "2i", 0.1588, 0.578, 0.8267], ["H", "2i", 0.1954, 0.5989, 0.5087], ["H", "2i", 0.2602, 0.1757, 0.6988], ["H", "2i", 0.2706, 0.4548, 0.7482], ["H", "2i", 0.3298, 0.9103, 0.2806], ["H", "2i", 0.3729, 0.3119, 0.6068], ["H", "2i", 0.4005, 0.8342, 0.5016], ["H", "2i", 0.4842, 0.431, 0.907], ["H", "2i", 0.5056, 0.3268, 0.2564], ["H", "2i", 0.5013, 0.0488, 0.2237], ["H", "2i", 0.4961, 0.2343, 0.8683], ["O", "2i", 0.1281, 0.4332, 0.397], ["O", "2i", 0.3276, 0.0819, 0.5821], ["O", "2i", 0.3714, 0.582, 0.3421], ["N", "2i", 0.2825, 0.2659, 0.9709], ["S", "2i", 0.1941, 0.1062, 0.136], ["S", "2i", 0.3794, 0.8183, 0.9217]], "relaxed_in": "r²SCAN+rVV10", "starting_structure": "a measured one from the Crystallography Open Database"}, "ground_state": {"method": "r²SCAN+rVV10", "program": "dft", "energy_above_hull_meV_per_atom": 191, "magnetic_order": "none"}, "notes_on_the_results": {"notes": ["Every transition is moved up by 0.77 eV, which makes the least direct gap 3.14 eV, as in HSE06. That is also its band gap, to within 0.02 eV.", "The transition across r²SCAN+rVV10's least direct gap, at Γ, is weak: its Kane energy 2|p|²/m is 0.21 eV, as a mean over polarisations. The first transition at that point whose mean Kane energy is 1 eV or more lies 0.16 eV higher.", "Some polarisation reaches 1 per μm at 3.14 eV, and at 3.39 eV all of them do, a spread of 0.25 eV. The first polarisation lies at 15° from a and the last at 33° from b, 88° apart.", "Up to 10 eV, the mean ε₂, smoothed by 0.1 eV, has peaks of 1.8 at 3.4 eV, 4.5 at 5.4 eV, 2.6 at 6.0 eV and 1.5 at 7.1 eV.", "Sunlight (AM1.5G) offers 1.3 mA/cm² above the band gap of 3.13 eV, of which a film 500 nm thick on a mirror, with no reflection at its front, absorbs 1.2. With only the radiative loss of a perfect absorber with that gap, a film's efficiency would be 3.1%.", "The remaining notes are on the crystal's structure and ground state.", "Its volume ends 6% smaller than in the measured structure from which it began. The calculation leaves out thermal and zero-point expansion."]}, "run_times": {"this_property": ["HSE06 single point with band energies (78 atoms, 12 k-points, bands at 7 k-points): 37 s on 32 vCPUs (AMD EPYC).", "r²SCAN+rVV10 single point with independent-particle optics (78 atoms, 30 k-points, 299 bands, k·p interpolation between the k-points): 62 s on 16 vCPUs (AMD EPYC).", "r²SCAN+rVV10 single point with independent-particle optics (78 atoms, 30 k-points, 1 k-point for the optics, 100 empty bands): 63 s on 16 vCPUs (Intel Xeon).", "Together these used 53 vCPU-minutes."]}}